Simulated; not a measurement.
{"formula": "YPt2Si2", "space_group": "Fmmm", "property": "electric field gradients and quadrupole couplings", "method": {"name": "r²SCAN", "program": "dft", "known_error": "These runs use's own PAW data, which differ from the ground state's."}, "notes": ["The gradients are for atoms at rest. Vzz is the tensor's principal value of largest size.", "Spin–orbit coupling is left out, which can move the gradients at and beside Pt. In our tests it moved some heavy elements' by next to nothing, and Bi's in Bi₂Se₃ by over half.", "We haven't compared a gradient at Pt with measurement, so the known error doesn't cover it."], "caution": "Some of these results are doubtful; see the notes after them.", "values": {"sites": {"Y": {"Vzz_1e21_V_per_m2": 4.37, "asymmetry": 0.39}, "Pt": {"Vzz_1e21_V_per_m2": 7.94, "asymmetry": 0.43, "Vzz_axis": "along b"}, "Si": {"Vzz_1e21_V_per_m2": -0.62, "asymmetry": 0.7}}}, "structure": {"cell": {"a": 5.589, "b": 6.264, "c": 9.796}, "sites": [["Y", "4a", 0, 0, 0], ["Pt", "8f", 0.25, 0.25, 0.25], ["Si", "8i", 0, 0, 0.3806]], "relaxed_in": "r²SCAN", "starting_structure": "a calculated one from the Alexandria database"}, "ground_state": {"method": "r²SCAN", "program": "dft", "energy_above_hull_meV_per_atom": 64, "magnetic_order": "none"}, "notes_on_the_results": {"notes": ["By Löwdin's projections in the DFT code, Pt's d orbitals hold 8.99 electrons, and dxy + dx²−y² − (dxz + dyz)/2 − dz² is −0.07, with z along the axis of Vzz. These counts move charge from anions to cations, so they compare only between sites with like neighbours, and to about 0.03 electron. A positive imbalance makes Vzz more positive, but uneven p orbitals, which aren't counted, often outweigh it.", "The gradient at Pt is what is left of large parts that cancel.", "At Y and Si, a coarser mesh of k-points may change the gradient by up to a quarter, or by 0.04 × 10²¹ V/m² where it is small.", "The remaining notes are on the crystal's structure and ground state.", "The crystal lies 64 meV per atom above another structure of this formula, one from the Materials Project in space group P4/nmm."]}, "run_times": {"this_property": ["r²SCAN single point with electric field gradients (5 atoms, 4,800 k-points): 99 s on 4 vCPUs (Intel Xeon).", "r²SCAN single point with electric field gradients on a coarser k-mesh as a check (5 atoms, 2,304 k-points): 1.7 min on 4 vCPUs (Intel Xeon).", "r²SCAN single point (5 atoms, 1,125 k-points): 38 s on 4 vCPUs (Intel Xeon).", "Together these used 16 vCPU-minutes."]}}